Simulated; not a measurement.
{"formula": "DyNiSb", "space_group": "F-43m", "property": "an insulator's optical gap, which is its quasiparticle gap less the exciton's binding", "method": {"name": "G₀W₀ with the Wannier–Mott model, starting from the crystal as relaxed in r²SCAN", "program": "dft", "as_run": ["Optical gap by G₀W₀, with the Wannier–Mott model in place of the Bethe–Salpeter equation, in the DFT code, from r²SCAN's states on its structure from r²SCAN. Spin–orbit coupling, phonons and the ions' screening are left out."], "by_quantity": ["optical gap: G₀W₀ and the Wannier–Mott model, for the lowest exciton, which may be dark or indirect; estimated for the indirect exciton, with the direct one at 1.45 eV, and with the binding by the Wannier–Mott model"], "in_general": "The lowest singlet exciton's binding energy is taken off G₀W₀'s gap from r²SCAN. Spin–orbit coupling, phonons and the ions' screening are left out. The result missed 45 measured optical gaps above 3 eV by 0.4 eV on average, against HSE06's 0.8. It averaged 0.3 eV too low above 5 eV. Those tests extrapolated the basis, where this calculation takes the DFT code's correction for it, and their errors needn't hold where compact d or f levels form a band edge. The DFT code calculates the quasiparticle levels and solves the equation. Our own scripts extrapolate both in k-points, apply the DFT code's correction for the incomplete basis, subtract the binding from the gap, and use the Wannier–Mott formula for an exciton that is too wide.", "caveats": ["No parameter was fitted to measurement, but r²SCAN is G₀W₀'s usual start here because it came nearest to measured gaps in tests, which may have included this crystal.", "Our PAW files hold the 4f electrons of Dy in the core, as those of a trivalent ion, so its 4f moments and levels are left out unless a method treats that shell by name."]}, "notes": ["Optical gap by G₀W₀, with the Wannier–Mott model in place of the Bethe–Salpeter equation, in the DFT code, from r²SCAN's states on its structure from r²SCAN. Spin–orbit coupling, phonons and the ions' screening are left out."], "caution": "Some of these results are doubtful; see the notes after them.", "structure": {"cell": {"a": 6.308}, "sites": [["Dy", "4a", 0, 0, 0], ["Ni", "4c", 0.25, 0.25, 0.25], ["Sb", "4b", 0.5, 0.5, 0.5]], "relaxed_in": "r²SCAN", "starting_structure": "a measured one from the Crystallography Open Database"}, "values": {"optical_gap_by_G₀W₀_and_the_Wannier–Mott_model_in_eV": "0.56 (estimated for the indirect exciton, with the direct one at 1.45 eV, and with the binding by the Wannier–Mott model)", "energy_of_the_lowest_direct_exciton_by_G₀W₀_and_the_Wannier–Mott_model_in_eV": 1.45, "excess_of_the_least_direct_gap_over_the_band_gap_by_G₀W₀_before_the_exciton_in_eV": 0.88, "binding_energy_of_the_exciton_that_the_optical_gap_counts_in_eV": "0.01 (by the Wannier–Mott model)", "band_gap_by_G₀W₀_before_the_exciton_in_eV": 0.57, "is_found_to_have_a_dark_or_weak_lowest_exciton_with_no_bright_line_within_0.4_eV_(counted_as_no_if_its_brightness_isn't_calculated)": false}, "notes_on_the_results": {"notes": ["Band gap by G₀W₀: 0.57 eV, indirect, from Γ to X. The least direct gap is 1.46 eV, at a point near k = (0.14, 0.05, 0.01). Here k is in the reciprocal axes of the conventional cell.", "The bands' curvature at r²SCAN's least direct gap suggests an exciton with a radius of 42 Å, too wide for the equation's k-meshes, so the equation wasn't tried. The Wannier–Mott model stands in, with r²SCAN's masses and an electronic permittivity of 16.80 by perturbation theory. It gives a binding energy of 0.01 eV. The exciton's brightness isn't calculated.", "Optical gap: 0.56 eV, with a numerical error of about 0.25 eV. That error's share from the basis isn't measured for this crystal, but is taken as 40% of G₀W₀'s correction for it, and at least 0.25 eV. The optical gap is an estimate of the indirect exciton's energy. Only the direct exciton is calculated, which lies at 1.45 eV, and the indirect one is taken to be bound as strongly. Light makes an indirect exciton only with a phonon, so absorption begins weakly.", "The compact d levels of Ni converge very slowly with the basis in GW, so where they form a band edge, the gap rests on the DFT code's correction for that basis, and may be off by a few tenths of an eV. If the gap lies between d levels of Ni, it is among the least sure in GW, and two starts can differ by over 0.5 eV. The 4f electrons of Dy are held in the core, so this is the gap between the other bands, and any 4f level inside it is missed. Spin–orbit coupling on Sb can narrow the gap by tenths of an eV or more where its p or d states form a band edge, above all a degenerate one, and any change that the coupling has been found to make in this crystal's gap by another method is a guide to how much."], "on_the_method": {"caveats": ["The bands' curvature at r²SCAN's least direct gap suggests an exciton with a radius of 42 Å, too wide for the equation's k-meshes, so the equation wasn't tried. The Wannier–Mott model stands in, with r²SCAN's masses and an electronic permittivity of 16.80 by perturbation theory. It gives a binding energy of 0.01 eV.", "The optical gap is an estimate of the indirect exciton's energy.", "The compact d levels of Ni converge very slowly with the basis in GW, so where they form a band edge, the gap rests on the DFT code's correction for that basis, and may be off by a few tenths of an eV."], "uncertainty_of_the_calculation": {"optical gap": "0.25 eV"}}}, "run_times": {"this_calculation": ["G₀W₀@r²SCAN quasiparticle energies with their ground state, 2 runs (3 atoms, 165 bands, 100 eV screening cutoff): 39 s (128 k-points) and 2.6 min (7×7×7 k-mesh) on 4 vCPUs (AMD EPYC).", "G₀W₀@r²SCAN quasiparticle energies without the basis correction, with their ground state (3 atoms, 7×7×7 k-mesh, 165 bands, 100 eV screening cutoff): 50 s on 4 vCPUs (Intel Xeon).", "G₀W₀@r²SCAN quasiparticle energies with the basis correction, with their ground state (3 atoms, 7×7×7 k-mesh, 120 bands, 100 eV screening cutoff): 64 s on 4 vCPUs (Intel Xeon).", "r²SCAN single point with band energies, 3 runs (3 atoms): from 3 s (9×9×9 k-mesh, bands at 1 k-point) to 4 s (9×9×9 k-mesh, bands at 53 k-points) on 4 vCPUs, summing to 11 s.", "r²SCAN DFPT permittivity and Born charges with their ground state (3 atoms, 9×9×9 k-mesh, 12×12×12 non-uniform k-mesh for the field's response in a reduced basis): 69 s on 4 vCPUs (AMD EPYC).", "Together these used 26 vCPU-minutes."]}}